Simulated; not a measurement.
{"formula": "Ba2SrMoO6", "space_group": "C2/m", "property": "quasiparticle band gap", "method": {"name": "G₀W₀ from r²SCAN, without phonons or spin–orbit coupling, but for the values that name the coupling", "program": "dft", "known_error": "In our tests on 47 oxides of early transition metals, G₀W₀ from r²SCAN was nearly always too wide: by 0.3 eV on average against ten band gaps, and by 1.2 against 37 edges of absorption. With Ti, V or Cr that is probably partly because our basis is incomplete."}, "notes": ["For the gap with spin–orbit coupling, each band edge is moved as the coupling moves it in r²SCAN.", "Excitons absorb light below this gap: by some tens of meV in a covalent semiconductor, by up to several tenths of an eV in an oxide, and by 1 to 4 eV where molecular ions or separate groups, such as NO₂⁻ or VO₄³⁻, hold them.", "The DFT code gives the quasiparticle levels, and our own scripts extrapolate them in plane waves and k-points and interpolate them onto a denser mesh of k-points.", "Coordinates of k are in the reciprocal axes of the conventional cell."], "values": {"band_gap_eV": 3.95, "gap_type": "indirect", "valence_top_at": "zone-boundary point k = (0, 0, 0.5)", "conduction_bottom_at": "zone-boundary point k = (1, 0, 0)", "least_direct_gap_eV": 4.08, "least_direct_gap_at": "zone-boundary point k = (1, 0, 0)", "numerical_error_eV": 0.08, "quasiparticle_weight_at_valence_top": 0.74, "quasiparticle_weight_at_conduction_bottom": 0.78, "gap_between_the_same_states_in_r²SCAN_eV": 2.56, "gap_between_the_same_states_with_bare_exchange_eV": 12.6, "band_gap_with_spin_orbit_eV": 3.95, "least_direct_gap_with_spin_orbit_eV": 4.08}, "structure": {"cell": {"a": 10.422, "b": 6.023, "c": 6.133, "beta": 124.99}, "sites": [["Ba", "4i", 0.2476, 0, 0.7404], ["Sr", "2a", 0, 0, 0], ["Mo", "2d", 0, 0.5, 0.5], ["O", "4i", 0.2818, 0, 0.209], ["O", "8j", 0.0407, 0.2747, 0.3238]], "relaxed_in": "r²SCAN", "starting_structure": "a calculated one from the Alexandria database"}, "ground_state": {"method": "r²SCAN", "program": "dft", "energy_above_hull_meV_per_atom": 0, "band_gap_eV": 2.57, "magnetic_order": "none"}, "notes_on_the_results": {"notes": ["On 27 k-points, with the screening and the empty bands cut off at 100 eV, G₀W₀'s gap is an unconverged 3.74 eV. Extrapolating the mesh, from 18 and 27 points, changes that by +0.01 eV. Extrapolating the basis, by runs with harder PAW files and cutoffs of up to 260 eV on a coarser mesh, and by a remainder that is fitted to higher cutoffs in small cells, changes it by +0.20 eV. An edge lies between the mesh's points, where the correction is interpolated. The numerical error is about ±0.08 eV, mostly from the basis.", "Spin–orbit coupling changes r²SCAN's gap by under 0.02 eV."]}, "run_times": {"this_property": ["G₀W₀@r²SCAN quasiparticle energies with their ground state, 5 runs (10 atoms): from 10 s (2×2×2 k-mesh, 398 bands, 100 eV screening cutoff) to 42 s (2×2×2 k-mesh, 799 bands, 165 eV screening cutoff) on 4 vCPUs (AMD EPYC), summing to 1.7 min.", "G₀W₀@r²SCAN quasiparticle energies with their ground state (10 atoms, 2×2×2 k-mesh, 1,541 bands, 260 eV screening cutoff): 45 s on 16 vCPUs (Intel Xeon).", "r²SCAN single point with band energies (10 atoms, 4×4×4 k-mesh, bands at 12 k-points): 7 s on 4 vCPUs (AMD EPYC).", "r²SCAN+SOC single point with band energies (10 atoms, 4×4×4 k-mesh, with a search for the band edges over many further k-points): 8 s on 16 vCPUs (AMD EPYC).", "Together these used 22 vCPU-minutes."]}}